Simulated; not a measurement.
{"formula": "LiSrP", "space_group": "P-6m2", "property": "band gap", "method": {"name": "HSE06, without phonons or spin–orbit coupling, but for the values that name the coupling", "program": "dft", "known_error": "In our tests on 150 semiconductors to which it gave 1 to 4 eV, HSE06 missed the measured gap by 0.3 eV on average, and was up to about 1 eV too narrow in ionic ones."}, "notes": ["The remaining notes are on the crystal's structure and ground state.", "A real form can lie above another if it is made at high pressure or temperature. DFT can also misrank two forms, as r²SCAN puts rutile above anatase, and hcp Co above bcc."], "caution": "The crystal's structure or ground state is in some doubt; see the notes after the results.", "structure": {"cell": {"a": 4.283, "c": 4.25}, "sites": [["Li", "1a", 0, 0, 0], ["Sr", "1d", "1/3", "2/3", 0.5], ["P", "1e", "2/3", "1/3", 0]], "relaxed_in": "r²SCAN", "starting_structure": "a calculated one from the Materials Project"}, "values": {"band_gap_eV": 1.43, "gap_type": "indirect", "valence_top_at": "A", "conduction_bottom_at": "L", "least_direct_gap_eV": 1.76, "least_direct_gap_at": "Γ", "band_gap_with_spin_orbit_eV": 1.42}, "ground_state": {"method": "r²SCAN", "program": "dft", "energy_above_hull_meV_per_atom": 89, "band_gap_eV": 1.16, "magnetic_order": "none"}, "notes_on_the_results": {"notes": ["The gap with spin–orbit coupling is HSE06's, less the 0.01 eV that the coupling takes from the gap in r²SCAN on this structure.", "The remaining notes are on the crystal's structure and ground state.", "The crystal lies 89 meV per atom above another structure of this formula, one from the Materials Project in space group P6_3/mmc."]}, "run_times": {"this_property": ["HSE06 single point with band energies (3 atoms, 7×7×7 k-mesh, bands at 5 k-points): 11 s on 16 vCPUs (AMD EPYC).", "r²SCAN+SOC single point with band energies (3 atoms, 162 k-points, with a search for the band edges over many further k-points): 11 s on 4 vCPUs (AMD EPYC).", "Together these used 3.7 vCPU-minutes.", "Of these, the runs added for a study of the band edges with spin–orbit coupling (methods run: r²SCAN+SOC) used 44 vCPU-seconds.", "A calculation may also rest on runs that weren't added for it."]}}